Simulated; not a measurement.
{"formula": "Cr2O3", "space_group": "R-3c", "property": "the optical frequencies, with the atoms that move in each", "method": {"name": "lattice dynamics at Γ, starting from the crystal as relaxed in MS2", "program": "VASP 6.6.1", "run_in": "MS2", "as_run": ["VASP calculated the vibrations at Γ from displacements in MS2, for the relaxed crystal, in its magnetic order."], "in_general": "The harmonic frequencies at the zone centre of the primitive cell are calculated in the ground state's own method and magnetic order, for a metal or an insulator. They leave out the longitudinal shift, anharmonicity and the rest of the zone, so they can't show that a crystal is stable. Against 15 or more crystals' measurements, r²SCAN's and HSE06's highest frequency was typically 2 or 3% off, more if soft. Our DFT code gives the force constants, or VASP the forces on displaced atoms, from which our own scripts take them. The scripts impose the crystal's symmetry and the acoustic sum rule, and find the modes."}, "notes": ["VASP calculated the vibrations at Γ from displacements in MS2, for the relaxed crystal, in its magnetic order."], "structure": {"cell": {"a": 4.943, "c": 13.656}, "sites": [["Cr", "12c", 0, 0, 0.1534], ["O", "18e", 0.3075, 0, 0.25]], "relaxed_in": "MS2", "starting_structure": "a measured one from the Crystallography Open Database"}, "values": {"lowest_optical_vibration_at_Γ_in_cm⁻¹": 264, "highest_vibration_at_Γ_without_the_longitudinal_shift_in_cm⁻¹": 678}, "notes_on_the_results": {"notes": ["Optical vibrations at Γ in cm⁻¹, each with the element that has the largest share of its kinetic energy: 264 (95% Cr), 281 (×2, 86% Cr), 283 (91% Cr), 304 (×2, 95% Cr), 347 (×2, 58% O), 392 (×2, 64% Cr), 402 (86% O), 423 (99% Cr), 442 (×2, 93% O), 455 (95% O), 521 (×2, 99% O), 534 (×2, 79% O), 536 (82% O), 539 (91% O), 606 (×2, 93% O), 617 (×2, 92% O), 622 (99% O), 678 (100% O). In a polar crystal these are the transverse frequencies.", "Each element's frequency in cm⁻¹, if one of its atoms moved in every primitive cell, all in step, with the other atoms held, as a root mean square over sites and directions: Cr 330 and O 511. The root mean square of all the frequencies at Γ, with the three acoustic ones as zero, is 448 cm⁻¹."]}, "run_times": {"this_calculation": ["VASP, MS2 forces in one displaced cell for Γ phonons, 5 runs (10 atoms, 196 k-points, spin-polarised): 8.0 to 21 min each on 16 vCPUs, summing to 61 min."]}}